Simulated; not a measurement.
{"formula": "La6Sb4O12Te3", "space_group": "Fd-3m", "property": "electric field gradients and quadrupole couplings", "method": {"name": "r²SCAN", "program": "dft", "known_error": "In our tests on 74 crystals, 83 quadrupole couplings of various elements lay typically 10% from the measured ones, and within 25% four times in five, though small ones can be far off."}, "notes": ["The gradients are for atoms at rest. Vzz is the tensor's principal value of largest size. A coupling is the size of eQVzz/h, for the isotope's tabulated quadrupole moment Q (Stone, IAEA, INDC(NDS)-0833, 2021). A site's number counts its element's sites in the structure's order.", "Spin–orbit coupling is left out, which can move the gradients at and beside Sb and Te. In our tests it moved some heavy elements' by next to nothing, and Bi's in Bi₂Se₃ by over half."], "caution": "Some of these results are doubtful; see the notes after them.", "values": {"sites": {"La": {"Vzz_1e21_V_per_m2": -15.5, "asymmetry": 0.84, "isotope": "139La", "quadrupole_coupling_size_MHz": 77.4, "highest_NQR_line_MHz": 15.3}, "Sb": {"Vzz_1e21_V_per_m2": -32.3, "asymmetry": 0.0, "Vzz_axis": "along ⟨111⟩", "isotope": "121Sb", "quadrupole_coupling_size_MHz": 425, "highest_NQR_line_MHz": 127}, "O": {"Vzz_1e21_V_per_m2": 6.3, "asymmetry": 0.19, "isotope": "17O", "quadrupole_coupling_size_MHz": 3.9, "highest_NQR_line_MHz": 1.16}, "Te1": {"Vzz_1e21_V_per_m2": 0.0}, "Te2": {"Vzz_1e21_V_per_m2": 0.27, "asymmetry": 0.0}}}, "structure": {"origin_choice": 2, "cell": {"a": 15.726}, "sites": [["La", "48f", 0.3281, 0.125, 0.125], ["Sb", "32e", 0.2834, 0.2834, 0.2834], ["O", "96g", 0.0311, 0.0311, 0.8449], ["Te", "8a", 0.125, 0.125, 0.125], ["Te", "16d", 0.5, 0.5, 0.5]], "relaxed_in": "r²SCAN", "starting_structure": "a guess, made by putting other elements into another crystal's structure, and relaxing or resizing it with learned potentials"}, "ground_state": {"method": "r²SCAN", "program": "dft", "energy_above_hull_meV_per_atom": 0, "magnetic_order": "none"}, "notes_on_the_results": {"notes": ["Among the atoms of Sb, Vzz lies along 4 different directions.", "By Löwdin's projections, Sb's p orbital along the axis of Vzz holds 0.87 electrons, and the two across it 0.61 each on average. These counts move charge from anions to cations, so they compare only between sites with like neighbours, and to about 0.03 electron. In our tests such counts followed large changes of a gradient, but not always those of about 10%.", "Where the asymmetry is near 1, Vzz's sign and axis say little.", "The remaining notes are on the crystal's structure and ground state.", "At its size, the gap in r²SCAN is typically 20 to 40% too narrow, by our tests, and can be under half the real one."]}, "run_times": {"this_property": ["r²SCAN single point with electric field gradients (50 atoms, 4×4×4 k-mesh): 20 s on 16 vCPUs (Intel Xeon).", "r²SCAN single point (50 atoms, 4×4×4 k-mesh): 36 s on 16 vCPUs (Intel Xeon).", "Together these used 15 vCPU-minutes."]}}